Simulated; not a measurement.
{"formula": "KMgCl3·6H2O", "space_group": "C2/c", "property": "electric field gradients and quadrupole couplings", "method": {"name": "r²SCAN", "program": "dft", "known_error": "In our tests on 74 crystals, 83 quadrupole couplings of various elements lay typically 10% from the measured ones, and within 25% four times in five, though small ones can be far off."}, "notes": ["The gradients are for atoms at rest. Vzz is the tensor's principal value of largest size. A coupling is the size of eQVzz/h, for the isotope's tabulated quadrupole moment Q (Stone, IAEA, INDC(NDS)-0833, 2021). A site's number counts its element's sites in the structure's order.", "Our tests had no ²H. Where water or a CH₃, NH₃ or NH₄ group turns, a measured coupling is an average, and can be far smaller.", "The remaining notes are on the crystal's structure and ground state.", "The gap in r²SCAN is typically 20 to 30% too narrow, by our tests."], "caution": "Some of these results are doubtful; see the notes after them.", "values": {"sites": {"K": {"Vzz_1e21_V_per_m2": 0.23, "asymmetry": 0.54, "isotope": "39K", "quadrupole_coupling_size_MHz": 0.338, "highest_NQR_line_MHz": 0.177}, "Mg": {"Vzz_1e21_V_per_m2": 0.21, "asymmetry": 0.43, "isotope": "25Mg", "quadrupole_coupling_size_MHz": 0.988, "highest_NQR_line_MHz": 0.287}, "O1": {"Vzz_1e21_V_per_m2": -15.1, "asymmetry": 0.71, "isotope": "17O", "quadrupole_coupling_size_MHz": 9.34, "highest_NQR_line_MHz": 2.59}, "O2": {"Vzz_1e21_V_per_m2": -15.0, "asymmetry": 0.71, "isotope": "17O", "quadrupole_coupling_size_MHz": 9.31, "highest_NQR_line_MHz": 2.58}, "O3": {"Vzz_1e21_V_per_m2": -15.1, "asymmetry": 0.71, "isotope": "17O", "quadrupole_coupling_size_MHz": 9.37, "highest_NQR_line_MHz": 2.6}, "H1": {"Vzz_1e21_V_per_m2": 3.74, "asymmetry": 0.14, "isotope": "2H", "quadrupole_coupling_size_MHz": 0.258, "highest_NQR_line_MHz": 0.203}, "H2": {"Vzz_1e21_V_per_m2": 3.8, "asymmetry": 0.14, "isotope": "2H", "quadrupole_coupling_size_MHz": 0.262, "highest_NQR_line_MHz": 0.206}, "H3": {"Vzz_1e21_V_per_m2": 3.74, "asymmetry": 0.14, "isotope": "2H", "quadrupole_coupling_size_MHz": 0.258, "highest_NQR_line_MHz": 0.203}, "H4": {"Vzz_1e21_V_per_m2": 3.79, "asymmetry": 0.14, "isotope": "2H", "quadrupole_coupling_size_MHz": 0.262, "highest_NQR_line_MHz": 0.205}, "H5": {"Vzz_1e21_V_per_m2": 3.75, "asymmetry": 0.14, "isotope": "2H", "quadrupole_coupling_size_MHz": 0.259, "highest_NQR_line_MHz": 0.203}, "H6": {"Vzz_1e21_V_per_m2": 3.81, "asymmetry": 0.14, "isotope": "2H", "quadrupole_coupling_size_MHz": 0.263, "highest_NQR_line_MHz": 0.206}, "Cl1": {"Vzz_1e21_V_per_m2": 1.74, "asymmetry": 0.92, "Vzz_axis": "at 34° to the line to its nearest atom, an H", "isotope": "35Cl", "quadrupole_coupling_size_MHz": 3.44, "highest_NQR_line_MHz": 1.95}, "Cl2": {"Vzz_1e21_V_per_m2": -1.68, "asymmetry": 0.21, "Vzz_axis": "at 84° to the line to its nearest atom, an H", "isotope": "35Cl", "quadrupole_coupling_size_MHz": 3.31, "highest_NQR_line_MHz": 1.67}}}, "structure": {"cell": {"a": 9.24, "b": 9.476, "c": 13.191, "beta": 90.04}, "sites": [["K", "4e", 0, 0.4971, 0.25], ["Mg", "4a", 0, 0, 0], ["O", "8f", 0.0847, 0.0114, 0.6434], ["O", "8f", 0.0979, 0.1876, 0.465], ["O", "8f", 0.1812, 0.1066, 0.9519], ["H", "8f", 0.065, 0.2824, 0.4818], ["H", "8f", 0.1209, 0.0702, 0.1803], ["H", "8f", 0.1306, 0.0936, 0.6739], ["H", "8f", 0.158, 0.1979, 0.4049], ["H", "8f", 0.1951, 0.157, 0.8883], ["H", "8f", 0.2226, 0.4178, 0.0239], ["Cl", "4b", 0, 0.5, 0], ["Cl", "8f", 0.2501, 0.2624, 0.7465]], "relaxed_in": "r²SCAN", "starting_structure": "a calculated one from the Open Quantum Materials Database"}, "ground_state": {"method": "r²SCAN", "program": "dft", "energy_above_hull_meV_per_atom": 0, "magnetic_order": "none"}, "notes_on_the_results": {"notes": ["By Löwdin's projections, Cl1's p orbital along the axis of Vzz holds 1.86 electrons, and the two across it 1.91 each on average; Cl2's p orbital along the axis of Vzz holds 1.94 electrons, and the two across it 1.87 each on average. These counts move charge from anions to cations, so they compare only between sites with like neighbours, and to about 0.03 electron. In our tests an imbalance of under 0.2 electron followed the gradient poorly.", "Where the asymmetry is near 1, Vzz's sign and axis say little."]}, "run_times": {"this_property": ["r²SCAN single point with electric field gradients (46 atoms, 72 k-points): 12 s on 16 vCPUs (Intel Xeon).", "r²SCAN single point (46 atoms, 72 k-points): 30 s on 16 vCPUs (Intel Xeon).", "Together these used 11 vCPU-minutes."]}}